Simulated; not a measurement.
{"formula": "NiCr3O6", "space_group": "R3", "property": "effective masses", "method": {"name": "r²SCAN+U without spin–orbit coupling or phonons, as the bare bands' conductivity masses, averaged over each edge's carriers at 300 K", "program": "The DFT code and BoltzTraP2 26.3.1"}, "notes": ["A carrier's mass is the harmonic mean over directions.", "The distance to the next band is the least at one k-point, among the states within 0.1 eV of the edge.", "The moments are held in their order, which a real crystal may have lost at 300 K. Another order, even of nearly the same energy, can halve or double a heavy mass.", "Values are capped at 50 mₑ. A heavier mass is only rough, and the interpolation's noise can make it far too light.", "These masses can depend strongly on the U, and with the same U two codes differed by a quarter in one of our tests. Real carriers in such a crystal may hop as small polarons, which are left out.", "The remaining notes are on the crystal's structure and ground state.", "In our tests on oxides, the gap in r²SCAN with a U missed measured ones by 0.5 eV on average, and was about as often too wide as too narrow.", "r²SCAN+U can choose the wrong magnetic order, or give one to a crystal that really has none."], "caution": "Some of these results are doubtful; see the notes after them.", "structure": {"cell": {"a": 4.963, "c": 13.532}, "sites": [["Ni", "3a", 0, 0, 0], ["Cr", "3a", 0, 0, 0.1998], ["Cr", "3a", 0, 0, 0.5057], ["Cr", "3a", 0, 0, 0.7035], ["O", "9b", 0.0028, 0.6844, 0.1069], ["O", "9b", 0.0428, 0.3634, 0.2695]], "relaxed_in": "r²SCAN+U (U = 2.4 eV on Ni and 1 eV on Cr)", "starting_structure": "a calculated one from the Open Quantum Materials Database"}, "values": {"electron_mass_mₑ": 5.8, "electron_masses_by_direction_mₑ": {"in the ab plane": 3.9, "along c": "over 50"}, "electron_density_of_states_mass_mₑ": 5.9, "effective_density_of_conduction_states_at_300_K_per_cm3": 3.6e+20, "distance_to_the_next_conduction_band_of_its_spin_eV": 2.46, "hole_mass_mₑ": 16, "hole_masses_by_direction_mₑ": {"in the ab plane": 17, "along c": 14}, "hole_density_of_states_mass_mₑ": 24, "effective_density_of_valence_states_at_300_K_per_cm3": 3e+21, "distance_to_the_next_valence_band_of_its_spin_eV": 0.0}, "ground_state": {"method": "r²SCAN+U", "program": "dft", "energy_above_hull_meV_per_atom": 28, "magnetic_order": "antiferromagnetic"}, "notes_on_the_results": {"notes": ["Electrons: 3.89 mₑ in the ab plane and 1300 along c, with a harmonic mean of 5.82. Their density-of-states mass, with all bands and valleys, is 5.88 mₑ. At the edge's own wavevector, the next band of its spin lies 2.60 eV higher. Among the states within 0.1 eV of the edge, that vertical distance falls to about 2.46 eV.", "The gap of these bands, 0.21 eV, is well under HSE06's, 1.53, but HSE06 can overstate the gaps of such compounds, so either may be the nearer.", "The real crystal may be a metal, without these band edges.", "The magnetic cell is twice as large as the crystal's primitive cell. That folds the bands, so the next band can be the same one, brought from another wavevector."], "on_the_method": {"known_error": "We have no test on magnets or on bands as narrow as its electrons' and holes', whose masses depend strongly on the functional and the U, and whose real carriers often hop as small polarons."}}, "run_times": {"this_property": ["r²SCAN+U single point with band energies, 5 runs (20 atoms, 500 k-points, spin-polarised): from 23 s (bands at 1 k-point) to 1.7 min (bands at 320 k-points) on 16 vCPUs (AMD EPYC), summing to 5.1 min.", "BoltzTraP2, band interpolation and Boltzmann transport (20 atoms, 10 bands, 261 irreducible k-points): 9 s on 4 vCPUs (AMD EPYC).", "Together these used 83 vCPU-minutes."]}}